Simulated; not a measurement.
{"material": "β-Al₁.₅Ga₀.₅O₃/β-AlIn₀.₂₅Ga₀.₇₅O₃ on β-Al₀.₇₅Ga₁.₂₅O₃(001)", "family": "junctions of β-Ga₂O₃'s alloys", "design": {"substrate": "beta-Al0.75Ga1.25O3", "face": "001", "first": "beta-Al1.5Ga0.5O3", "second": "beta-AlIn0.25Ga0.75O3"}, "junction": "β-Al₁.₅Ga₀.₅O₃/β-AlIn₀.₂₅Ga₀.₇₅O₃ on β-Al₀.₇₅Ga₁.₂₅O₃(001)", "structure": "β-gallia", "substrate": "β-Al₀.₇₅Ga₁.₂₅O₃", "face": "(001)", "method": {"program": "dft", "version": "0.2.0 for most permittivities and relaxations of superlattices", "settings": "PAW at 520 eV. Each layer is relaxed in r²SCAN as a strained bulk crystal. Its band edges are those of a dielectric-dependent hybrid, which is PBE0 with its share of exact exchange set once to the inverse of the layer's electronic permittivity in r²SCAN. r²SCAN adds the shifts from a finer k-mesh and from spin–orbit coupling. The potentials at the atoms of an r²SCAN superlattice line up the two layers, whose middles are held while the interfaces relax, and the barriers are the mean of its two interfaces'."}, "check_against_measurements": {"summary": "The barrier for electrons was compared with 10 measured junctions of β-(Al,Ga)₂O₃ on β-Ga₂O₃ (Bhuiyan et al., 2020, 2021 and 2023; Wakabayashi et al., 2018), each a valence offset from photoemission plus measured gaps, with up to 52% Al, which was rounded to eighths. Its mean error was 0.07 eV in a value and 0.12 eV in a change between two junctions, but nine of the ten come from one laboratory and are uncertain by 0.15 to 0.2 eV, and four are on (100), which isn't offered here since its calculated value depends by up to 0.2 eV on where the alloy's cell is cut. The barrier for holes, on which the type of alignment rests, failed its check, and the face's effect, alloys with In or more Al, other substrates and the gaps are unchecked.", "properties": {"barrier for electrons": {"bar": "met", "least_change_taken_as_resolved": "0.2 eV"}}, "failed": {"barrier for holes": "an error in a change of 0.133 eV, against a bar of 0.06 and 0.125 for predicting no change"}}, "warnings": "An alloy is one small ordered cell, the interfaces are undoped, and the atoms don't vibrate. Whether a layer could be grown, or would relax its strain, separate or take another structure, is untested.", "definitions": "The barrier for electrons is the second layer's conduction edge less the first's, and that for holes is the first's valence edge less the second's. Of the four methods, the last is the result, and the only one that the check against measurements speaks of. The substrate only sets the lattice in the plane. Strain is positive under tension, against a lattice that in an alloy is interpolated linearly between calculated ones.", "barriers_from_the_first_layer_into_the_second_eV": {"r²SCAN": {"electrons": -0.739, "holes": -0.011}, "HSE06": {"electrons": -0.731, "holes": -0.039}, "dielectric-dependent hybrid": {"electrons": -0.82, "holes": -0.193}, "that hybrid with spin–orbit coupling": {"electrons": -0.819, "holes": -0.194}}, "calculated_alignment": "straddling (type I)", "layers": [{"material": "β-Al₁.₅Ga₀.₅O₃", "is_an_ordered_model_of_an_alloy": true, "strains_along_the_cell_vectors_in_the_plane_percent": [1.4, 1.67], "principal_strains_in_the_plane_percent": [1.4, 1.67], "strain_along_the_growth_percent": -0.86, "mean_bonds_A": {"Al–O": 1.944, "Al–O in tetrahedra": 1.78, "Ga–O in tetrahedra": 1.847}, "electronic_permittivity_r2scan": 3.17, "share_of_exact_exchange": 0.315, "orbitals_of_the_edges_r2scan": {"valence": {"O 2p": 0.98, "Al 3p": 0.01}, "conduction": {"O 2s": 0.299, "O 2p": 0.083, "Al 3s": 0.267, "Al 3p": 0.015, "Ga 4s": 0.335}}, "gap_eV": {"r²SCAN": 4.273, "HSE06": 5.401, "dielectric-dependent hybrid": 6.831, "that hybrid with spin–orbit coupling": 6.831}, "structure_before_relaxing_A": {"symbols": ["O", "O", "O", "O", "O", "O", "O", "O", "O", "O", "O", "O", "Al", "Al", "Al", "Al", "Al", "Ga", "Al", "Ga"], "cell": [[12.086, 0.0, 0.0], [0.0, 2.991, 0.0], [-1.357466, 0.0, 5.448954]], "positions": [[1.844869, 0.0, 0.599385], [7.887869, 1.4955, 0.599385], [5.645787, 0.0, 1.400381], [11.688787, 1.4955, 1.400381], [9.401909, 0.0, 2.381193], [3.358909, 1.4955, 2.381193], [1.326625, 0.0, 3.067761], [7.369625, 1.4955, 3.067761], [5.082747, 0.0, 4.048573], [-0.960253, 1.4955, 4.048573], [8.883665, 0.0, 4.849569], [2.840665, 1.4955, 4.849569], [7.550516, 0.0, 1.710972], [1.507516, 1.4955, 1.710972], [3.178018, 0.0, 3.737983], [9.221018, 1.4955, 3.737983], [10.71998, 0.0, 1.117036], [4.67698, 1.4955, 1.117036], [0.008555, 0.0, 4.331919], [6.051555, 1.4955, 4.331919]]}, "structure_after_relaxing_A": {"symbols": ["O", "O", "O", "O", "O", "O", "O", "O", "O", "O", "O", "O", "Al", "Al", "Al", "Al", "Al", "Ga", "Al", "Ga"], "cell": [[12.086, 0.0, 0.0], [0.0, 2.991, 0.0], [-1.40108, 0.0, 5.451554]], "positions": [[1.719685, -0.0, 0.593636], [7.866625, 1.4955, 0.626376], [5.71832, -0.0, 1.434196], [11.655833, 1.4955, 1.407051], [9.413215, 0.0, 2.354946], [3.263299, 1.4955, 2.364561], [1.271705, -0.0, 3.096608], [7.421621, 1.4955, 3.086993], [4.9666, 0.0, 4.017358], [-0.970913, 1.4955, 4.044503], [8.965235, -0.0, 4.857918], [2.818295, 1.4955, 4.825178], [7.574463, 0.0, 1.736188], [1.429819, 1.4955, 1.710474], [3.110457, -0.0, 3.715366], [9.255101, 1.4955, 3.74108], [10.740918, -0.0, 1.126774], [4.684385, 1.4955, 1.13919], [-0.055998, 0.0, 4.32478], [6.000535, 1.4955, 4.312364]]}}, {"material": "β-AlIn₀.₂₅Ga₀.₇₅O₃", "is_an_ordered_model_of_an_alloy": true, "strains_along_the_cell_vectors_in_the_plane_percent": [-1.04, -0.99], "principal_strains_in_the_plane_percent": [-1.04, -0.99], "strain_along_the_growth_percent": 0.89, "mean_bonds_A": {"In–O": 2.124, "Al–O": 1.942, "Ga–O in tetrahedra": 1.835, "Al–O in tetrahedra": 1.791}, "electronic_permittivity_r2scan": 3.4, "share_of_exact_exchange": 0.294, "orbitals_of_the_edges_r2scan": {"valence": {"O 2p": 0.98, "Al 3p": 0.006}, "conduction": {"O 2s": 0.286, "O 2p": 0.094, "In 5s": 0.169, "Al 3s": 0.132, "Al 3p": 0.008, "Ga 4s": 0.293, "Ga 4p": 0.014}}, "gap_eV": {"r²SCAN": 3.523, "HSE06": 4.63, "dielectric-dependent hybrid": 5.818, "that hybrid with spin–orbit coupling": 5.818}, "structure_before_relaxing_A": {"symbols": ["O", "O", "O", "O", "O", "O", "O", "O", "O", "O", "O", "O", "In", "Al", "Al", "Al", "Ga", "Ga", "Al", "Ga"], "cell": [[12.086, 0.0, 0.0], [0.0, 2.991, 0.0], [-1.348944, 0.0, 5.643483]], "positions": [[1.845806, 0.0, 0.620783], [7.888806, 1.4955, 0.620783], [5.647977, 0.0, 1.450375], [11.690977, 1.4955, 1.450375], [9.405634, 0.0, 2.466202], [3.362634, 1.4955, 2.466202], [1.331423, 0.0, 3.177281], [7.374423, 1.4955, 3.177281], [5.089079, 0.0, 4.193108], [-0.953921, 1.4955, 4.193108], [8.89125, 0.0, 5.0227], [2.84825, 1.4955, 5.0227], [7.553192, 0.0, 1.772054], [1.510192, 1.4955, 1.772054], [3.183865, 0.0, 3.871429], [9.226865, 1.4955, 3.871429], [10.721727, 0.0, 1.156914], [4.678727, 1.4955, 1.156914], [0.01533, 0.0, 4.486569], [6.05833, 1.4955, 4.486569]]}, "structure_after_relaxing_A": {"symbols": ["O", "O", "O", "O", "O", "O", "O", "O", "O", "O", "O", "O", "In", "Al", "Al", "Al", "Ga", "Ga", "Al", "Ga"], "cell": [[12.086, 0.0, 0.0], [0.0, 2.991, 0.0], [-1.357573, 0.0, 5.659126]], "positions": [[1.824469, -0.0, 0.639842], [7.997462, 1.4955, 0.467042], [5.461283, -0.0, 1.352494], [11.771763, 1.4955, 1.496749], [9.561857, 0.0, 2.618632], [3.244482, 1.4955, 2.46175], [1.289136, 0.0, 3.19466], [7.461145, 1.4955, 3.358317], [4.951686, -0.0, 4.117813], [-0.849303, 1.4955, 4.290991], [9.070528, 0.0, 5.061081], [2.774363, 1.4955, 4.907589], [7.51815, 0.0, 1.816733], [1.46919, 1.4955, 1.801759], [3.099149, -0.0, 3.795126], [9.381981, 1.4955, 3.969267], [10.77331, 0.0, 1.19766], [4.454298, 1.4955, 1.043685], [0.063727, 0.0, 4.54836], [5.96559, 1.4955, 4.451705]]}}], "superlattice": {"thicknesses_A": {"β-Al₁.₅Ga₀.₅O₃": 13.6, "β-AlIn₀.₂₅Ga₀.₇₅O₃": 14.1}, "atoms_held": [1, 4, 7, 10, 13, 16, 19, 21, 23, 25, 26, 28, 31, 34, 37, 39, 41, 44, 46, 48, 51, 53, 54, 56, 58, 60, 63, 66, 69, 72, 75, 78, 80, 82, 85, 88, 91, 93, 95, 98], "structure_before_relaxing_A": {"symbols": ["O", "O", "O", "O", "O", "O", "O", "O", "O", "O", "O", "O", "O", "O", "O", "O", "O", "O", "O", "O", "O", "O", "O", "O", "O", "O", "O", "O", "O", "O", "Al", "Al", "Al", "Al", "Al", "Al", "Al", "Al", "Al", "Al", "Al", "Al", "Al", "Ga", "Ga", "Ga", "Al", "Al", "Ga", "Ga", "O", "O", "O", "O", "O", "O", "O", "O", "O", "O", "O", "O", "O", "O", "O", "O", "O", "O", "O", "O", "O", "O", "O", "O", "O", "O", "O", "O", "O", "O", "In", "In", "Al", "Al", "Al", "Al", "Al", "Al", "Al", "Al", "Ga", "Ga", "Ga", "Ga", "Al", "Al", "Al", "Ga", "Ga", "Ga"], "cell": [[12.086, 0.0, 0.0], [0.0, 2.991, 0.0], [5.189367, 0.0, 27.7767]], "positions": [[1.719685, 0.0, 0.593636], [12.404605, 0.0, 6.04519], [11.003525, 0.0, 11.496744], [7.866625, 1.4955, 0.626376], [6.465545, 1.4955, 6.07793], [5.064465, 1.4955, 11.529484], [5.71832, 0.0, 1.434196], [4.31724, 0.0, 6.88575], [2.91616, 0.0, 12.337304], [11.655833, 1.4955, 1.407051], [10.254753, 1.4955, 6.858605], [8.853673, 1.4955, 12.310159], [9.413215, 0.0, 2.354946], [8.012135, 0.0, 7.8065], [6.611055, 0.0, 13.258054], [3.263299, 1.4955, 2.364561], [1.862219, 1.4955, 7.816115], [12.547139, 1.4955, 13.267669], [1.271705, 0.0, 3.096608], [11.956625, 0.0, 8.548162], [7.421621, 1.4955, 3.086993], [6.020541, 1.4955, 8.538547], [4.9666, 0.0, 4.017358], [3.56552, 0.0, 9.468912], [11.115087, 1.4955, 4.044503], [9.714007, 1.4955, 9.496057], [8.965235, 0.0, 4.857918], [7.564155, 0.0, 10.309472], [2.818295, 1.4955, 4.825178], [13.503215, 1.4955, 10.276732], [7.574463, 0.0, 1.736188], [6.173383, 0.0, 7.187742], [4.772303, 0.0, 12.639296], [1.429819, 1.4955, 1.710474], [12.114739, 1.4955, 7.162028], [10.713659, 1.4955, 12.613582], [3.110457, 0.0, 3.715366], [13.795377, 0.0, 9.16692], [9.255101, 1.4955, 3.74108], [7.854021, 1.4955, 9.192634], [10.740918, 0.0, 1.126774], [9.339838, 0.0, 6.578328], [7.938758, 0.0, 12.029882], [4.684385, 1.4955, 1.13919], [3.283305, 1.4955, 6.590744], [13.968225, 1.4955, 12.042298], [12.030002, 0.0, 4.32478], [10.628922, 0.0, 9.776334], [6.000535, 1.4955, 4.312364], [4.599455, 1.4955, 9.763918], [9.728983, 0.0, 17.09829], [8.37141, 0.0, 22.757416], [3.815976, 1.4955, 16.92549], [14.544403, 1.4955, 22.584616], [13.365797, 0.0, 17.810942], [12.008224, 0.0, 23.470068], [7.590277, 1.4955, 17.955197], [6.232704, 1.4955, 23.614323], [5.380371, 0.0, 19.07708], [16.108798, 0.0, 24.736206], [11.148996, 1.4955, 18.920198], [9.791423, 1.4955, 24.579324], [10.551223, 0.0, 13.993982], [9.19365, 0.0, 19.653108], [7.836077, 0.0, 25.312234], [4.637232, 1.4955, 14.157639], [15.365659, 1.4955, 19.816765], [14.008086, 1.4955, 25.475891], [14.213773, 0.0, 14.917135], [12.8562, 0.0, 20.576261], [11.498627, 0.0, 26.235387], [8.412784, 1.4955, 15.090313], [7.055211, 1.4955, 20.749439], [5.697638, 1.4955, 26.408565], [6.246615, 0.0, 15.860403], [4.889042, 0.0, 21.519529], [15.617469, 0.0, 27.178655], [12.03645, 1.4955, 15.706911], [10.678877, 1.4955, 21.366037], [9.321304, 1.4955, 27.025163], [15.422664, 0.0, 18.275181], [14.065091, 0.0, 23.934307], [9.373704, 1.4955, 18.260207], [8.016131, 1.4955, 23.919333], [12.361236, 0.0, 14.594448], [11.003663, 0.0, 20.253574], [9.64609, 0.0, 25.9127], [6.558068, 1.4955, 14.768589], [5.200495, 1.4955, 20.427715], [15.928922, 1.4955, 26.086841], [6.591824, 0.0, 17.656108], [5.234251, 0.0, 23.315234], [12.358812, 1.4955, 17.502133], [11.001239, 1.4955, 23.161259], [9.325814, 0.0, 15.347682], [7.968241, 0.0, 21.006808], [6.610668, 0.0, 26.665934], [3.141677, 1.4955, 15.251027], [13.870104, 1.4955, 20.910153], [12.512531, 1.4955, 26.569279]]}, "structure_after_relaxing_A": {"symbols": ["O", "O", "O", "O", "O", "O", "O", "O", "O", "O", "O", "O", "O", "O", "O", "O", "O", "O", "O", "O", "O", "O", "O", "O", "O", "O", "O", "O", "O", "O", "Al", "Al", "Al", "Al", "Al", "Al", "Al", "Al", "Al", "Al", "Al", "Al", "Al", "Ga", "Ga", "Ga", "Al", "Al", "Ga", "Ga", "O", "O", "O", "O", "O", "O", "O", "O", "O", "O", "O", "O", "O", "O", "O", "O", "O", "O", "O", "O", "O", "O", "O", "O", "O", "O", "O", "O", "O", "O", "In", "In", "Al", "Al", "Al", "Al", "Al", "Al", "Al", "Al", "Ga", "Ga", "Ga", "Ga", "Al", "Al", "Al", "Ga", "Ga", "Ga"], "cell": [[12.086, 0.0, 0.0], [0.0, 2.991, 0.0], [5.189367, 0.0, 27.7767]], "positions": [[1.740795, 0.0, 0.566599], [12.404605, 0.0, 6.04519], [10.993047, -0.0, 11.513598], [7.832671, 1.4955, 0.623164], [6.465545, 1.4955, 6.07793], [5.08301, 1.4955, 11.545627], [5.697445, -0.0, 1.390475], [4.31724, 0.0, 6.88575], [2.929127, 0.0, 12.365362], [11.670165, 1.4955, 1.414211], [10.254753, 1.4955, 6.858605], [8.849558, 1.4955, 12.340293], [9.408901, -0.0, 2.346307], [8.012135, 0.0, 7.8065], [6.6419, 0.0, 13.312002], [3.266372, 1.4955, 2.348011], [1.862219, 1.4955, 7.816115], [12.555697, 1.4955, 13.280113], [1.2752, 0.0, 3.090018], [11.956625, 0.0, 8.548162], [7.41514, 1.4955, 3.081015], [6.020541, 1.4955, 8.538547], [4.969827, 0.0, 4.006777], [3.56552, 0.0, 9.468912], [11.112668, 1.4955, 4.044185], [9.714007, 1.4955, 9.496057], [8.965235, 0.0, 4.857918], [7.57045, 0.0, 10.322584], [2.818295, 1.4955, 4.825178], [13.509749, 1.4955, 10.284965], [7.557445, -0.0, 1.734237], [6.173383, 0.0, 7.187742], [4.799166, 0.0, 12.670568], [1.441492, 1.4955, 1.689069], [12.114739, 1.4955, 7.162028], [10.702524, 1.4955, 12.641946], [3.11027, 0.0, 3.707482], [13.795377, 0.0, 9.16692], [9.253995, 1.4955, 3.737213], [7.854021, 1.4955, 9.192634], [10.757359, 0.0, 1.133691], [9.339838, 0.0, 6.578328], [7.945069, -0.0, 12.050965], [4.659259, 1.4955, 1.086033], [3.283305, 1.4955, 6.590744], [13.978293, 1.4955, 12.05122], [12.030002, 0.0, 4.32478], [10.628908, -0.0, 9.787515], [6.000535, 1.4955, 4.312364], [4.603607, 1.4955, 9.777019], [9.711316, -0.0, 17.09252], [8.37141, 0.0, 22.757416], [3.845408, 1.4955, 16.913231], [14.544403, 1.4955, 22.584616], [13.365797, 0.0, 17.810942], [12.007885, 0.0, 23.459556], [7.590277, 1.4955, 17.955197], [6.241842, 1.4955, 23.617353], [5.380371, 0.0, 19.07708], [16.08966, -0.0, 24.721455], [11.148996, 1.4955, 18.920198], [9.80274, 1.4955, 24.593096], [10.552044, -0.0, 14.022352], [9.19365, 0.0, 19.653108], [7.860475, 0.0, 25.3297], [4.648902, 1.4955, 14.009936], [15.365659, 1.4955, 19.816765], [14.003076, 1.4955, 25.511059], [14.240729, 0.0, 14.967635], [12.8562, 0.0, 20.576261], [11.542588, 0.0, 26.23899], [8.373867, 1.4955, 15.063133], [7.055211, 1.4955, 20.749439], [5.665633, 1.4955, 26.347558], [6.221039, -0.0, 15.819501], [4.889042, 0.0, 21.519529], [15.601724, -0.0, 27.191359], [12.037817, 1.4955, 15.718899], [10.678877, 1.4955, 21.366037], [9.411677, 1.4955, 27.078327], [15.422664, 0.0, 18.275181], [14.050944, -0.0, 23.944114], [9.373704, 1.4955, 18.260207], [8.031897, 1.4955, 23.92289], [12.386726, 0.0, 14.622883], [11.003663, 0.0, 20.253574], [9.682911, 0.0, 25.944877], [6.505565, 1.4955, 14.708667], [5.200495, 1.4955, 20.427715], [15.898141, 1.4955, 26.079535], [6.582038, 0.0, 17.631782], [5.234251, 0.0, 23.315234], [12.366413, 1.4955, 17.508014], [11.001239, 1.4955, 23.161259], [9.295175, -0.0, 15.350878], [7.968241, 0.0, 21.006808], [6.572154, -0.0, 26.603909], [3.210361, 1.4955, 15.209838], [13.870104, 1.4955, 20.910153], [12.530029, 1.4955, 26.649224]]}}, "run_times": ["r²SCAN relaxation of a strained layer in the DFT code (20 atoms): 17 s on 16 vCPUs (AMD EPYC).", "r²SCAN bands and permittivity of a strained layer in the DFT code (20 atoms): 192 s on 16 vCPUs (AMD EPYC).", "r²SCAN, HSE06, dielectric-dependent hybrid and spin–orbit levels of a strained layer in the DFT code (20 atoms): 55 s on 16 vCPUs (AMD EPYC).", "r²SCAN relaxation of a strained layer in the DFT code (20 atoms): 60 s on 16 vCPUs (Intel Xeon).", "r²SCAN bands and permittivity of a strained layer in the DFT code (20 atoms): 71 s on 16 vCPUs (AMD EPYC).", "r²SCAN, HSE06, dielectric-dependent hybrid and spin–orbit levels of a strained layer in the DFT code (20 atoms): 67 s on 16 vCPUs (AMD EPYC).", "r²SCAN relaxation of the superlattice (100 atoms): 98 s on 16 vCPUs (Intel Xeon)."]}